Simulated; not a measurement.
{"formula": "Sc2Te3", "space_group": "Fddd", "property": "point defect", "of": {"defect": "Sb on Te's site", "site": ["Te", "32h", 0.1247, 0.3749, 0.5419]}, "method": {"name": "HSE06 supercell at one k-point, with the atoms relaxed from where r²SCAN+rVV10 left them after a search in PBEsol, and corrected for its size, with r²SCAN+rVV10's changes of energy in a larger supercell of 120 atoms", "program": "VASP 6.6.1, with our DFT code for the band gap and the permittivities, and pydefect 0.10.1 for the correction", "known_error": "Only two deep acceptors' levels were checked, which were 0.06 and 0.13 eV deeper than measured; those tests had no larger supercell and no relaxation in the hybrid."}, "notes": ["Only the nearest neighbours are listed, so longer bonds may be left out. An element's sites are numbered in the order in which the structure lists them.", "A shallow level's depth isn't the hybrid's own, since the model takes its mass and permittivity from the study in r²SCAN.", "The remaining notes are on the crystal's structure and ground state.", "With spin–orbit coupling a gap in r²SCAN+rVV10 is usually too narrow, so it needn't be nearer the real one than the gap without."], "caution": "Some of these results are doubtful; see the notes after them.", "structure": {"origin_choice": 2, "cell": {"a": 8.255, "b": 11.661, "c": 24.681}, "sites": [["Sc", "16g", 0.125, 0.125, 0.0428], ["Sc", "16g", 0.125, 0.125, 0.3746], ["Te", "16e", 0.378, 0.125, 0.125], ["Te", "32h", 0.1247, 0.3749, 0.5419]], "relaxed_in": "r²SCAN+rVV10", "starting_structure": "a measured one from the Crystallography Open Database"}, "values": {"host_band_gap_eV": 0.61, "stable_charges": [0, -1], "transition_levels": [{"charges": "0/-1", "above_valence_band_eV": 0.0, "below_conduction_band_eV": 0.61, "kind": "shallow acceptor"}]}, "ground_state": {"method": "r²SCAN+rVV10", "program": "our DFT code", "energy_above_hull_meV_per_atom": 0, "magnetic_order": "none"}, "notes_on_the_results": {"notes": ["Charges from +1 to −1 were calculated, in a supercell of 60 atoms whose images lie 11.7 Å apart. There, at one mean-value k-point, away from Γ, VASP relaxed 56 defect structures with PBEsol, and then, with r²SCAN+rVV10, the best at each charge that the defect held. A relaxation stops, often at its first step in the second functional, once it is predicted to gain under 4 meV more in the first or 8 meV in the second, and that gain is counted. One that runs out of steps may have up to 50 meV left. The size correction (after Kumagai and Oba) uses a static permittivity of 22 to 23 by axis, from our DFT code's perturbation theory with r²SCAN. That functional gives this crystal a direct gap of only 0.26 eV, so the permittivity is a rough one, from a coarse k-mesh that avoids the points of high symmetry. Each of two sites of Te had its own search through the charges. The numbers here are for the site Te2, on which the defect costs least in r²SCAN+rVV10, to within 0.05 eV, at a charge of −1.", "VASP then relaxed the perfect cell and three of the defect's structures in HSE06, on the same lattice but without dispersion forces. The perfect cell's atoms moved by up to 0.02 Å, which gained 0.02 eV, and the defect's structures were given the same moves beforehand. The valence-band top is the perfect cell's highest level, moved by r²SCAN's step from its k-point to the true top. The gap of 0.61 eV is HSE06's by our DFT code on r²SCAN's structure, plus the 0.01 eV by which relaxing widened it at the cell's k-point. Spin–orbit coupling is left out, and may narrow that gap by up to a few tenths of an eV.", "With r²SCAN+rVV10, VASP also relaxed the states that are stable or nearly so in a larger supercell, of 120 atoms whose images lie 16.0 Å apart, and corrected them likewise. That changed their energies by −0.01 eV at −1. HSE06 wasn't run in that cell, and its energies at those charges are given the same changes.", "As the Fermi level rises through the gap, the defect's charge goes from 0 to −1. (0/−1) is shallow: no deeper state of its hole was found, and a hydrogen-like model with a calculated band mass of 0.28 free-electron masses binds it by under 0.01 eV. No positive state was found to be stable in the gap (though the crossing (+1/−1) lies only 0.08 eV inside the valence band).", "Counting from the valence-band top, the study from r²SCAN+rVV10's energies, in HSE06's gap of 0.60 eV on r²SCAN's structure, has (0/−1) shallow, under 0.01 eV from the valence-band top by a hydrogen-like model.", "At a charge of −1, it has 4 Sc at 2.81 to 2.87 Å, where Te had 4 Sc at 2.89 to 2.94 Å.", "At a charge of +1 it can rearrange, but the best such structure that was found misses being stable by 0.17 eV where it comes nearest: it has 4 Sc at 2.88 to 3.03 Å and 1 Te at 2.95 Å, where Te had 4 Sc at 2.89 to 2.94 Å, and lies 0.6 Å off the site.", "The defect's own relaxation in HSE06 gained 0.02 eV at +1, 0.01 eV at 0 and 0.01 eV at −1.", "The levels on the other site are only for information, and are from r²SCAN+rVV10's energies in the first supercell, counted from HSE06's valence-band top. On Te1 it costs 0.03 eV more in mid-gap, and has (0/−1) shallow, under 0.01 eV from the valence-band top by a hydrogen-like model.", "Another form of this crystal is 1 meV per atom lower, so this one may be unstable to a distortion that this supercell can't hold.", "The remaining notes are on the crystal's structure and ground state.", "In r²SCAN+rVV10, a gap as narrow as this crystal's is often half the real one, or less."]}, "run_times": {"this_property": ["Our DFT code, r²SCAN single point (20 atoms, 25 k-points): 12 s on 4 vCPUs (AMD EPYC).", "Our DFT code, r²SCAN single point (20 atoms, 96 k-points): 12 s on 16 vCPUs (AMD EPYC).", "Our DFT code, r²SCAN single point with band energies, 2 runs (20 atoms, 48 k-points): 14 s (bands at 18 k-points) and 26 s (bands at 63 k-points) on 16 vCPUs (AMD EPYC).", "Our DFT code, HSE06 single point with band energies, 2 runs (20 atoms, 32 k-points): 2.6 min (bands at 4 k-points) and 3.7 min (bands at 1 k-point) on 32 vCPUs (AMD EPYC).", "Our DFT code, r²SCAN single point with band energies (20 atoms, 32 k-points, bands at 4 k-points): 3 s on one H100 GPU.", "Our DFT code, r²SCAN DFPT permittivity and Born charges with their ground state (20 atoms, 15 k-points): 76 s on one H100 GPU.", "Our DFT code, r²SCAN DFPT Γ-point phonons with their ground state (20 atoms, 15 k-points): 39 min on 16 vCPUs (AMD EPYC).", "pydefect, finite-size charge corrections, 60 runs: 2 to 3 s each on 4 vCPUs, summing to 2.0 min.", "Its runs, timed or not, include those on the perfect crystal, and the semilocal search for the defect's structures."]}}